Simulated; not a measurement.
{"formula": "RbMgRuBr6", "space_group": "P312", "property": "relaxed structure and formation energy", "method": {"name": "r²SCAN+rVV10", "program": "dft"}, "notes": ["A learned potential took the relaxation's first steps, and DFT finished it. No distortion of lower symmetry was looked for, except any that an order of spins or orbitals brings, so the crystal may be unstable against one.", "The hull is built from a list of measured and predicted phases of these elements, in the same method. Most of those were relaxed by a learned potential and then loosely by DFT, which in a few left the potential's cell as it was.", "In our tests the cohesive energies of 22 transition metals missed by 0.4 eV per atom on average, and a compound carries its elements' errors in proportion.", "The formation energy is relative to bcc Rb, hcp Mg, hcp Ru and solid Br₂.", "Our list of phases has no other structure of this formula, so none was compared.", "Without a U, the gap in r²SCAN+rVV10 of a compound with moments on an open d shell can be several times too narrow.", "The calculation leaves out spin–orbit coupling, which is strong on Ru, and can change or remove the moments, and with them the order and any gap.", "r²SCAN+rVV10 can choose the wrong magnetic order, or give one to a crystal that really has none."], "caution": "Some of these results are doubtful; see the notes after them.", "structure": {"cell": {"a": 6.657, "c": 7.618}, "sites": [["Rb", "1a", 0, 0, 0], ["Mg", "1d", "1/3", "2/3", 0.5], ["Ru", "1f", "2/3", "1/3", 0.5], ["Br", "6l", 0.3731, 0.0152, 0.3063]], "relaxed_in": "r²SCAN+rVV10", "before_relaxation": {"source": "a calculated one from the Alexandria database", "space_group": "P312", "cell": {"a": 6.789, "c": 7.81}, "sites": [["Rb", "1a", 0, 0, 0], ["Mg", "1d", "1/3", "2/3", 0.5], ["Ru", "1f", "2/3", "1/3", 0.5], ["Br", "6l", 0.376, 0.0172, 0.3118]]}}, "values": {"formation_energy_eV_per_atom": -1.157, "energy_above_hull_meV_per_atom": 57, "cohesive_energy_eV_per_atom": 3.18, "band_gap_eV": 0.5, "gap_is_direct": true, "least_direct_gap_eV": 0.5, "density_g_per_cm3": 3.92, "volume_Å3_per_atom": 32.49, "magnetic_order": "ferromagnetic", "kind_of_order_is_decided_in_this_method": false, "net_moment_μB_per_formula_unit": 1.0, "dimensions_of_bonding": 3, "is_polar": false, "nearest_neighbours_Å": {"Ru–Br": 2.52, "Mg–Br": 2.65, "Rb–Br": 3.37}, "neighbours": {"Rb": "6 Br at 3.37 Å [RbBr₆ octahedron, angles 77 to 105°]", "Mg": "6 Br at 2.65 Å [MgBr₆ octahedron, angles 81 to 96°]", "Ru": "6 Br at 2.52 Å [RuBr₆ octahedron, angles 87 to 96°]", "Br": "1 Ru at 2.52 Å, 1 Mg at 2.65 Å and 1 Rb at 3.37 Å"}, "shortest_distances_of_other_pairs_Å": {"Mg–Ru": 3.84}, "lowest_mixture_of_other_formulas": [{"formula": "Rb3Ru2Br9", "space_group": "P6_3/mmc", "share_of_atoms": 0.518, "formation_energy_eV_per_atom": -1.126, "structure_is_by_analogy": true}, {"formula": "MgBr2", "space_group": "P-3m1", "share_of_atoms": 0.333, "formation_energy_eV_per_atom": -1.71, "structure_is_from": "the Materials Project"}, {"formula": "RuBr3", "space_group": "Pmmn", "share_of_atoms": 0.148, "formation_energy_eV_per_atom": -0.405, "structure_is_from": "the Materials Project"}], "energy_above_that_mixture_meV_per_atom": 57}, "notes_on_the_results": {"notes": ["Another state ties with parallel spins, which are shown by convention.", "Through its 6 Br, Mg shares edges with 3 Ru. Through its 6 Br, Ru shares edges with 3 Mg. That count leaves out Rb.", "The magnetic order is undecided, since the lowest states are too close to rank with confidence.", "A distortion to a lower symmetry strains the crystal by up to 0.3% and shifts atoms by up to 0.02 Å, which is averaged out in the structure that is given. Before that averaging, Ru has 6 Br (2 at 2.50 and 4 at 2.53 Å).", "The band gap is direct, at M. Both edges of the gap belong to the minority spin. The valence bands are as high at L, to within 0.01 eV."], "on_the_method": {"known_error": "On compounds with a large volume per atom in our tests, it missed measured formation enthalpies by 0.06 eV per atom and volumes by 1.7% on average. Its competing phases and elements may have used any of our builds. Put on one zero, their energies agreed within 0.13 meV per atom in nine of ten, but about one magnetic run in fifty ended in another state."}}, "run_times": {"relaxation_and_ground_state": ["The learned potential PET-MAD, first guess at the structure, which DFT may not use (9 atoms): 13 s on 4 vCPUs (AMD EPYC).", "r²SCAN+rVV10 single point, 4 runs (9 atoms, spin-polarised): from 38 s (5×5×5 k-mesh, light settings) to 84 s (48 k-points) on 4 vCPUs (Intel Xeon), summing to 3.8 min.", "r²SCAN+rVV10 single point, 4 runs (spin-polarised): from 16 s (18 atoms, 75 k-points, light settings) to 49 s (9 atoms, 448 k-points) on 16 vCPUs (Intel Xeon), summing to 2.1 min.", "r²SCAN+rVV10 relaxation (9 atoms, 150 k-points, spin-polarised, 5 steps): 82 s on 16 vCPUs (Intel Xeon).", "r²SCAN+rVV10 single point (9 atoms, 5×5×5 k-mesh, light settings): 16 s on 4 vCPUs (Intel Xeon).", "r²SCAN+rVV10 single point, 9 runs (spin-polarised): from 13 s (9 atoms, 81 k-points, light settings) to 67 s (18 atoms, 96 k-points) on 16 vCPUs (Intel Xeon), summing to 5.3 min.", "r²SCAN+rVV10 relaxation, 3 runs (spin-polarised): from 25 s (18 atoms, 36 k-points, 5 steps) to 57 s (9 atoms, 60 k-points, 8 steps) on 16 vCPUs (Intel Xeon), summing to 2.3 min.", "r²SCAN+rVV10 single point with band energies, 2 runs (9 atoms, 144 k-points, spin-polarised): 28 s (bands at 13 k-points) and 36 s (bands at 115 k-points) on 16 vCPUs (Intel Xeon).", "Together these used 3.5 vCPU-hours."]}}